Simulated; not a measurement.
{"formula": "AlP", "space_group": "F-43m", "property": "point defect", "of": {"defect": "C on P's site"}, "method": {"name": "HSE06 supercell at one k-point, with the atoms relaxed from where r²SCAN left them after a search in PBEsol, and corrected for its size, with r²SCAN's changes of energy in a larger supercell of 128 atoms", "program": "VASP 6.6.1, with our DFT code for the band gap and the permittivities, and pydefect 0.10.1 for the correction", "known_error": "Only two deep acceptors' levels were checked, which were 0.06 and 0.13 eV deeper than measured; those tests had no larger supercell and no relaxation in the hybrid."}, "notes": ["Charges from +1 to −1 were calculated, in a supercell of 54 atoms whose images lie 11.6 Å apart. There, at one mean-value k-point, away from Γ, VASP relaxed eight defect structures with PBEsol, and then, with r²SCAN, the best at each charge that the defect held. A relaxation stops, often at its first step in the second functional, once it is predicted to gain under 4 meV more in the first or 8 meV in the second, and that gain is counted. One that runs out of steps may have up to 50 meV left. The size correction (after Kumagai and Oba) uses a static permittivity of 9.5.", "Only the nearest neighbours are listed, so longer bonds may be left out.", "A shallow level's depth isn't the hybrid's own, since the model takes its mass and permittivity from the study in r²SCAN.", "The remaining notes are on the crystal's structure and ground state.", "The gap in r²SCAN is typically 20 to 30% too narrow, by our tests."], "caution": "Some of these results are doubtful; see the notes after them.", "structure": {"cell": {"a": 5.479}, "sites": [["Al", "4a", 0, 0, 0], ["P", "4c", 0.25, 0.25, 0.25]], "relaxed_in": "r²SCAN", "starting_structure": "a measured one from the Crystallography Open Database"}, "values": {"host_band_gap_eV": 2.29, "stable_charges": [0, -1], "transition_levels": [{"charges": "0/-1", "above_valence_band_eV": 0.14, "below_conduction_band_eV": 2.15, "kind": "shallow acceptor"}]}, "ground_state": {"method": "r²SCAN", "program": "our DFT code", "energy_above_hull_meV_per_atom": 0, "magnetic_order": "none"}, "notes_on_the_results": {"notes": ["VASP then relaxed the perfect cell and three of the defect's structures in HSE06, on the same lattice. The perfect cell's atoms hardly moved. The valence-band top is the perfect cell's highest level, moved by r²SCAN's step from its k-point to the true top, and the gap of 2.3 eV is HSE06's by our DFT code.", "With r²SCAN, VASP also relaxed the states that are stable or nearly so in a larger supercell, of 128 atoms whose images lie 15.5 Å apart, and corrected them likewise. That changed their energies by −0.13 eV at −1. HSE06 wasn't run in that cell, and its energies at those charges are given the same changes.", "As the Fermi level rises through the gap, the defect's charge goes from 0 to −1. (0/−1) is shallow: no deeper state of its hole was found, and a hydrogen-like model with a calculated band mass of 0.94 free-electron masses binds it by roughly 0.14 eV. No positive state was found to be stable in the gap (though the crossing (+1/−1) lies only 0.49 eV inside the valence band).", "Counting from the valence-band top, the study from r²SCAN's energies, in the same gap, has (0/−1) shallow, about 0.14 eV from the valence-band top by a hydrogen-like model.", "At a charge of −1, it has 4 Al at 2.02 Å, where P had 4 Al at 2.37 Å.", "In HSE06 some of the charge is in a band at a charge of 0, so that state is left out.", "The defect's own relaxation in HSE06 gained 0.01 eV at +1 and 0.00 eV at −1.", "These further numbers aren't settled. A state at a charge of 0 isn't counted, since some of the charge is in a band. If it is counted, then by HSE06's own states, at +1, 0 and −1, (0/−1) lies 0.20 eV above the valence-band top. The energy of so spread a hole depends on the cell. At its one k-point, the perfect crystal's highest filled level lies 0.07 eV below the valence-band top, and the hole gains up to 0.12 eV by exchange with itself."]}, "run_times": {"this_property": ["Our DFT code, r²SCAN single point (2 atoms, 6×6×6 k-mesh): 3 s on 4 vCPUs (Intel Xeon).", "Our DFT code, HSE06 single point with band energies (2 atoms, 6×6×6 k-mesh, bands at 2 k-points): 7 s on 16 vCPUs (Intel Xeon).", "Our DFT code, r²SCAN single point with band energies (2 atoms, 432 k-points, bands at 4 k-points): 3 s on 4 vCPUs (Intel Xeon).", "Our DFT code, r²SCAN DFPT Γ-point phonons, permittivity and Born charges with their ground state (2 atoms, 6×6×6 k-mesh, 6×6×6 k-mesh for the density and further k-points of its own for the field's response): 7 s on 4 vCPUs (Intel Xeon).", "pydefect, finite-size charge corrections, 10 runs: 2 s each on 4 vCPUs, summing to 20 s.", "Its runs, timed or not, include those on the perfect crystal, and the semilocal search for the defect's structures."]}}